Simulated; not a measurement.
{"formula": "CdS", "space_group": "Fm-3m", "property": "point defect", "of": {"defect": "S vacancy"}, "method": {"name": "DD-RSH-CAM supercell at one k-point, with the atoms held where r²SCAN left them after a search in PBEsol, and corrected for its size", "program": "VASP 6.6.1, with our DFT code for the band gap and the permittivities, and pydefect 0.10.1 for the correction", "known_error": "Seven anion vacancies' levels were 0.2 eV from measured ones on average."}, "notes": ["Charges from +2 to 0 were calculated, in a supercell of 54 atoms whose images lie 11.6 Å apart. There, at one mean-value k-point, away from Γ, VASP relaxed six defect structures with PBEsol, and then, with r²SCAN, the best at each charge that the defect held. A relaxation stops, often at its first step in the second functional, once it is predicted to gain under 4 meV more in the first or 8 meV in the second, and that gain is counted. One that runs out of steps may have up to 50 meV left. The size correction (after Kumagai and Oba) uses a static permittivity of 29.", "A shallow level's depth isn't the hybrid's own, since the model takes its mass and permittivity from the study in r²SCAN.", "The remaining notes are on the crystal's structure and ground state.", "A real form can lie above another if it is made at high pressure or temperature. DFT can also misrank two forms, as r²SCAN puts rutile above anatase, and hcp Co above bcc."], "caution": "Some of these results are doubtful; see the notes after them.", "values": {"host_band_gap_eV": 1.57, "stable_charges": [2, 1, 0], "further_charges_may_be_stable": true, "transition_levels": [{"charges": "+2/+1", "above_valence_band_eV": 1.56, "below_conduction_band_eV": 0.01, "kind": "shallow donor"}, {"charges": "+1/0", "above_valence_band_eV": 1.57, "below_conduction_band_eV": 0.0, "kind": "shallow donor"}]}, "structure": {"cell": {"a": 5.453}, "sites": [["Cd", "4a", 0, 0, 0], ["S", "4b", 0.5, 0.5, 0.5]], "relaxed_in": "r²SCAN", "starting_structure": "a calculated one from the Materials Project"}, "ground_state": {"method": "r²SCAN", "program": "our DFT code", "energy_above_hull_meV_per_atom": 80, "magnetic_order": "none"}, "notes_on_the_results": {"notes": ["VASP then ran DD-RSH-CAM on two of the defect's structures and on the perfect cell, with the atoms held. Those are the states that were stable in r²SCAN or might become so, and the hybrid hasn't tested any other charge. The valence-band top is the perfect cell's highest level, moved by r²SCAN's step from its k-point to the true top, and the gap of 1.6 eV is DD-RSH-CAM's by our DFT code. DD-RSH-CAM's share of exact exchange falls from 100% at short range to 13% at long range, which is the inverse of the crystal's electronic permittivity, and is half way between at 0.4 Å.", "As the Fermi level rises through the gap, the defect's charge goes from +2 to +1, then 0. (+2/+1) is shallow: no deeper state of its electron was found, and a hydrogen-like model with a calculated band mass of 0.23 free-electron masses binds it by roughly 0.015 eV. (+1/0) is shallow: no deeper state of its electron was found, and a hydrogen-like model with a calculated band mass of 0.23 free-electron masses binds it by under 0.01 eV. No negative state was found to be stable in the gap.", "Counting from the valence-band top, the study from r²SCAN's energies, in HSE06's gap of 1.2 eV, has (+2/+1) shallow, about 0.015 eV from the conduction-band bottom by a hydrogen-like model; (+1/0) shallow, under 0.01 eV from the conduction-band bottom by a hydrogen-like model.", "At a charge of +2, its 6 nearest Cd (at first 2.73 Å away) move about 0.15 Å outwards.", "No run was made at a negative charge, since the search stops where PBEsol shows no level of the defect's own for more electrons, so such a state isn't ruled out.", "The remaining notes are on the crystal's structure and ground state.", "The crystal lies 80 meV per atom above another structure of this formula, a measured one (COD 1011054) in space group P6_3mc.", "At its size, the gap in r²SCAN is typically 20 to 40% too narrow, by our tests, and can be under half the real one."]}, "run_times": {"this_property": ["Our DFT code, r²SCAN DFPT permittivity and Born charges with their ground state (2 atoms, 7×7×7 k-mesh, further k-points of its own for the field's response): 9 s on 4 vCPUs (AMD EPYC).", "Our DFT code, RPA@r²SCAN dielectric matrix at one q-point with its ground state (2 atoms, 2×2×2 k-mesh, 364 empty bands, 150 eV screening cutoff): 2 s on 4 vCPUs (AMD EPYC).", "Our DFT code, DD-RSH-CAM single point (2 atoms, 7×7×7 k-mesh): 8 s on 16 vCPUs (AMD EPYC).", "Our DFT code, DD-RSH-CAM's screened stand-in single point with band energies (2 atoms, 7×7×7 k-mesh, bands at 3 k-points): 16 s on 16 vCPUs (AMD EPYC).", "Our DFT code, r²SCAN single point (2 atoms, 6×6×6 k-mesh): 4 s on 4 vCPUs (Intel Xeon Platinum 8259CL).", "Our DFT code, HSE06 single point with band energies (2 atoms, 7×7×7 k-mesh, bands at 3 k-points): 32 s on 16 vCPUs (AMD EPYC).", "Our DFT code, r²SCAN single point with band energies (2 atoms, 432 k-points, bands at 4 k-points): 4 s on 4 vCPUs (AMD EPYC).", "Our DFT code, r²SCAN DFPT Γ-point phonons, permittivity and Born charges with their ground state (2 atoms, 7×7×7 k-mesh, further k-points of its own for the field's response): 11 s on 4 vCPUs (AMD EPYC).", "pydefect, finite-size charge corrections, 7 runs: 2 to 3 s each on 4 vCPUs (AMD EPYC), summing to 15 s.", "Its runs, timed or not, include those on the perfect crystal, and the semilocal search for the defect's structures."]}}